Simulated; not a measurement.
{"formula": "Tl3CdNp2O9", "space_group": "P-3m1", "property": "effective masses", "method": {"name": "r²SCAN without spin–orbit coupling or phonons, as the bare bands' conductivity masses, averaged over each edge's carriers at 300 K", "program": "The DFT code and BoltzTraP2 26.3.1", "known_error": "We have no test on magnets or on bands as narrow as its electrons', whose masses depend strongly on the functional, and whose real carriers often hop as small polarons."}, "notes": ["A carrier's mass is the harmonic mean over directions.", "The distance to the next band is the least at one k-point, among the states within 0.1 eV of the edge.", "A density-of-states mass is that of one band with both spins which would hold as many carriers.", "The moments are held in their order, which a real crystal may have lost at 300 K. Another order, even of nearly the same energy, can halve or double a heavy mass.", "In reality an actinide's 5f bands are much changed by spin–orbit coupling and by correlation, which are left out, so the figures for any edge that is made of them are only a rough guide.", "The remaining notes are on the crystal's structure and ground state.", "A partly filled 5f shell has several states in r²SCAN, and a calculation can end in one that is up to 0.1 eV per atom above the lowest, with another gap and another ranking of the magnetic orders.", "The ground state's moments on neptunium are the spins alone, without the orbital moments that spin–orbit coupling brings. The real moments on neptunium, and their order, may be quite different, or they may vanish.", "r²SCAN puts the filled 5f levels of neptunium too high and the empty ones too low, so the real gap may be much wider than r²SCAN's, as it was by 1.5 to 2 eV in our tests of three dioxides.", "With spin–orbit coupling a gap in r²SCAN is usually too narrow, so it needn't be nearer the real one than the gap without.", "r²SCAN can choose the wrong magnetic order, or give one to a crystal that really has none."], "caution": "Some of these results are doubtful; see the notes after them.", "structure": {"cell": {"a": 6.058, "c": 7.442}, "sites": [["Tl", "1a", 0, 0, 0], ["Tl", "2d", "1/3", "2/3", 0.3498], ["Cd", "1b", 0, 0, 0.5], ["Np", "2d", "1/3", "2/3", 0.8351], ["O", "3e", 0.5, 0, 0], ["O", "6i", 0.1785, 0.8215, 0.6842]], "relaxed_in": "r²SCAN", "starting_structure": "a calculated one from the Alexandria database"}, "values": {"electron_mass_mₑ": 19, "electron_masses_by_direction_mₑ": {"in the ab plane": 20, "along c": 16}, "electron_density_of_states_mass_mₑ": 12, "effective_density_of_conduction_states_at_300_K_per_cm3": 1.1e+21, "conduction_bottom_at": "K", "distance_to_the_next_conduction_band_of_its_spin_eV": 0.74, "distance_to_the_conduction_bottom_of_the_other_spin_eV": 0.04, "hole_mass_mₑ": 1.7, "hole_masses_by_direction_mₑ": {"in the ab plane": 1.6, "along c": 1.8}, "hole_density_of_states_mass_mₑ": 2.9, "effective_density_of_valence_states_at_300_K_per_cm3": 1.2e+20, "valence_top_at": "L", "distance_to_the_next_valence_band_of_its_spin_eV": 0.03, "distance_to_the_valence_top_of_the_other_spin_eV": 0.01}, "ground_state": {"method": "r²SCAN", "program": "dft", "energy_above_hull_meV_per_atom": 71, "magnetic_order": "ferromagnetic", "kind_of_order_is_decided_in_this_method": false}, "notes_on_the_results": {"notes": ["The gap of these bands, 0.48 eV, is well under HSE06's, 1.72, so their edges may be other states than the real ones, or have other shapes.", "The remaining notes are on the crystal's structure and ground state.", "The magnetic order is undecided, since the orders that were compared may have ended in different structures or states.", "In its magnetic order, a distortion shifts atoms by up to 0.06 Å, which is averaged out in the structure that is given."]}, "run_times": {"this_property": ["r²SCAN single point with band energies, 5 runs (15 atoms, 144 k-points, spin-polarised): from 49 s (bands at 38 k-points) to 93 s (bands at 320 k-points) on 16 vCPUs, summing to 6.1 min.", "BoltzTraP2, band interpolation and Boltzmann transport (15 atoms, 9 bands, 436 irreducible k-points): 8 s on 4 vCPUs (AMD EPYC).", "Together these used 98 vCPU-minutes."]}}